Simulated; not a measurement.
{"formula": "MgRuGa2", "space_group": "Cmcm", "property": "optical response and colour of a metal", "method": {"name": "r²SCAN", "program": "dft", "known_error": "In our tests on 21 metals, its reflectance near 633 nm missed the measured one by 4 percentage points in the median, but by 19 to 28 in copper, TiN and AuAl₂, and in an earlier test by 38 in VN."}, "notes": ["The spectrum is that of independent particles, without local fields or spin–orbit coupling. The free electrons' damping isn't calculated, but taken as 0.1 eV. The transitions between bands are smeared by 0.1 eV, and their lifetimes, which would smooth peaks and dips, are left out.", "A reflectance is a flat surface's at normal incidence, and the colour is that of its mirror reflection in daylight. They and ε are means over polarisations. The film is free-standing and has that mean ε, and the sunlight is AM1.5G. The sphere is far smaller than the wavelength, and a value for a range is a mean over photon energy. The dip is the lowest clear local minimum from 390 to 750 nm, and its place is only rough.", "The lowest plasmon is taken as the first energy at which ε₁ rises through zero with an ε₂ under 2, or under 5 if that zero is sharp. The strongest peak of energy loss can lie far higher. Over 8 eV ε₁ often grazes zero, so the plasmon can be many eV wide, and another zero could have counted. Its energy hasn't been tested against measurement."], "structure": {"cell": {"a": 3.256, "b": 9.857, "c": 8.051}, "sites": [["Mg", "4c", 0, 0.0442, 0.25], ["Ru", "4c", 0, 0.7658, 0.25], ["Ga", "8f", 0, 0.3589, 0.0384]], "relaxed_in": "r²SCAN", "starting_structure": "a calculated one from the Alexandria database"}, "values": {"unscreened_plasma_energy_of_free_electrons_eV": 3.88, "least_unscreened_plasma_energy_over_polarisations_eV": 2.51, "polarisation_of_plasmon_and_onset": "along c", "lowest_plasmon_eV": 16.85, "interband_onset_eV": null, "reflectance_percent": {"450 nm": 43, "550 nm": 51, "633 nm": 58, "650 nm": 58}, "permittivity_at_633_nm": {"ε1": -3.3, "ε2": 18}, "dip_in_reflectance": {"wavelength_nm": 470, "reflectance_percent": 42}, "interband_ε2": {"0.5 eV": 56, "0.75 eV": 46, "1 eV": 33, "1.25 eV": 24, "1.5 eV": 22, "2 eV": 16, "3 eV": 14, "5 eV": 12}, "plasmonic_quality_−ε1/ε2_at_633_nm": 0.18, "colour_CIELAB": {"L*": 77, "a*": 2, "b*": 9, "C*": 9}, "sunlight_absorbed_by_an_opaque_piece_percent": 44, "daylight_through_a_10_nm_film_percent": 32, "width_of_hyperbolic_range_eV": 0.0, "absorption_of_a_small_sphere_in_water_um2_per_um3": {"400 to 700 nm": 16, "700 to 1350 nm": 4.3}, "mean_interband_ε2_from_800_to_2500_nm": 35}, "ground_state": {"method": "r²SCAN", "program": "dft", "energy_above_hull_meV_per_atom": 72, "magnetic_order": "none"}, "notes_on_the_results": {"notes": ["The free electrons' plasma energy is 3.88 eV (2.8 along a, 2.5 along b and 5.6 along c). The plasmon is given for light polarised along c, where the crystal conducts best. That polarisation's ε₁ first rises through zero at 3.55 eV, but with an ε₂ of 10 that is too damped to count as a plasmon. The lowest zero that is sharp, or has little loss, is the plasmon at 16.85 eV.", "Up to 8 eV, the mean ε₂ of the transitions between bands has a local peak of 15 at 3.7 eV. For light polarised along c, the ε₂ of the transitions between bands is already over 1 at 0.3 eV, the lowest energy that is looked at, so no onset is given. A clear window, in which it stays under 1 just above the plasmon, is looked for only where the plasmon lies under 5 eV.", "At 633 nm, by axis, ε is 5.8 + 19i along a, −0.53 + 18i along b and −15 + 17i along c. Depending on the polarisation, it reflects 49% along a, 52% along b and 72% along c, a contrast of 23 points.", "The absorption of a small sphere of it in water has no strong, clear peak between 0.5 and 5 eV, but rises to 45 μm² per μm³ by 5 eV. The sphere's plasmon needs ε₁ near −3.5 and a small ε₂.", "From 0.39 eV to 3.54 eV, ε₁ is negative for one polarisation and positive for another, and that is the widest of several such stretches. But to count as hyperbolic it has to be larger in size than ε₂ in both, and no such range is 0.05 eV wide. Within that stretch it comes nearest at 1.44 eV, where ε is 13 + 14i along a, 8.2 + 33i along b and −22 + 19i along c.", "The remaining notes are on the crystal's structure and ground state.", "The crystal lies 72 meV per atom above another structure of this formula, one built by analogy with a form of MgCoGa₂, in space group P2_1/c."]}, "run_times": {"this_property": ["r²SCAN single point with independent-particle optics (8 atoms, 450 k-points, 225-point k-mesh for the optics, 103 bands, k·p interpolation between the k-points): 90 s on 4 vCPUs (Intel Xeon)."]}}